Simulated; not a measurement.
{"formula": "Sc2C", "space_group": "P-3m1", "property": "lattice thermal conductivity", "of": {"temperature_K": 300}, "method": {"name": "the phonons' Boltzmann equation with three-phonon, four-phonon and isotope scattering but none by electrons or spins, and wave-like tunnelling between branches, on forces from r²SCAN", "program": "The DFT code, phono3py 4.13 and FourPhonon 1.3, with our own scripts for the force constants", "known_error": "In our test on six metals, against the lattice's part in published calculations that have the electrons' scattering, three came within 15% and three were about 2 to 4 times too high, and four carbides and nitrides that we checked for their high values were 4 to 9 times too high."}, "notes": ["The conductivity is a mean over directions, for the perfect lattice as it is at 0 K, whether or not that survives to this temperature.", "The force constants were fitted to the forces in 92 randomly displaced supercells, without the long-range forces of Born charges, which need a gap.", "The forces are those of the antiferromagnetic state that was calculated, at 0 K. Heat that the spins carry is left out, and so is their scattering of phonons. That scattering would lower the lattice's part, above all where the spins are disordered.", "In r²SCAN the crystal has no gap, or one of under 0.1 eV. Heat that electrons carry, which is most of a good metal's, is left out, and so is their scattering of phonons. In our test, InAs, InSb and black phosphorus, whose calculated gaps are under 0.1 eV, came within 13% of their measured conductivities. Cu, TiC and θ-TaN came within 15% of the lattice's part in published calculations that have that scattering, but W was 4 times as high. Al was about 2 to 3.5 times as high as published even without it. TiN, HfN, TaC and NbC, which were checked for their high values, were 4 to 9 times as high as published lattice parts.", "The strongest bonds set the cubic forces' share, which says little of a loosely held atom.", "The carriers' medians are weighted by the heat that each mode carries, and that of the free path needn't be the product of the other two. These medians follow whichever modes still carry the heat, so more scattering can raise them.", "The carriers' speed along a direction is only its part that way, and the figures that name no direction are of the mean.", "Branches are counted from the lowest at each wavevector.", "The phonons' mesh has 5,733 wavevectors, and a listed mode's share of the heat is that of all its equivalent wavevectors together. The modes nearest Γ also stand for the longer waves that the mesh misses, so their shares, and those of the lowest frequencies, depend on the mesh.", "The grains' walls are taken to scatter every phonon.", "The heat capacity and the diffusivity too are the vibrations' alone.", "The supercells' electrons are smeared by 0.2 eV, which weakens any anomaly that comes from the Fermi surface.", "Wavevectors q are in the reciprocal axes of the conventional cell.", "The remaining notes are on the crystal's structure and ground state.", "A real form can lie above another if it is made at high pressure or temperature. DFT can also misrank two forms, as r²SCAN puts rutile above anatase, and hcp Co above bcc."], "caution": "The crystal's structure or ground state is in some doubt; see the notes after the results.", "structure": {"cell": {"a": 3.338, "c": 5.611}, "sites": [["Sc", "2d", "1/3", "2/3", 0.2185], ["C", "1a", 0, 0, 0]], "relaxed_in": "r²SCAN", "starting_structure": "a calculated one from the Materials Project"}, "values": {"conductivity_W_per_m_K": 28, "conductivity_by_axis_W_per_m_K": {"a": 36, "b": 36, "c": 12}, "isotopically_pure_conductivity_W_per_m_K": 28, "conductivity_in_100_nm_grains_W_per_m_K": 16, "lattice_thermal_diffusivity_mm2_per_s": 15, "isochoric_heat_capacity_MJ_per_m3_K": 1.9, "heat_carriers": {"median_free_path_nm": 62, "median_speed_km_per_s": 4.3, "median_lifetime_ps": 13, "percent_of_heat_capacity_that_carries_half_the_heat": 3.2}, "heat_carriers_along_the_best_direction": {"median_speed_km_per_s": 3.5, "median_lifetime_ps": 12, "percent_of_heat_capacity_that_carries_half_the_heat": 2.4}, "heat_carriers_along_the_worst_direction": {"median_speed_km_per_s": 4.4, "median_lifetime_ps": 36, "percent_of_heat_capacity_that_carries_half_the_heat": 0.15}, "frequency_below_which_heat_is_carried_cm-1": {"50%": 107, "90%": 187}, "percent_of_heat_by_frequency_cm-1": {"0 to 50": 22, "50 to 75": 14, "75 to 100": 13, "100 to 125": 11, "125 to 150": 12, "150 to 175": 13, "175 to 200": 9, "200 to 225": 2, "over 225": 5}, "percent_of_heat_by_branch": {"1": 38, "2": 29, "3": 28, "4": 2, "5": 2, "6": 0, "7 to 9": 2}, "modes_that_carry_the_most_heat": [{"branch": 3, "at": "q = (1/21, 0, 0)", "equivalent_wavevectors": 6, "frequency_cm-1": 43, "speed_km_per_s": 7.8, "lifetime_ps": 73, "percent_of_heat": 2.6}, {"branch": 3, "at": "q = (1/21, 0, 1/13)", "equivalent_wavevectors": 6, "frequency_cm-1": 42, "speed_km_per_s": 7.3, "lifetime_ps": 78, "percent_of_heat": 2.1}, {"branch": 2, "at": "q = (1/21, 0, 1/13)", "equivalent_wavevectors": 6, "frequency_cm-1": 32, "speed_km_per_s": 5.5, "lifetime_ps": 130, "percent_of_heat": 2.0}, {"branch": 2, "at": "q = (0, 1/21, 1/13)", "equivalent_wavevectors": 6, "frequency_cm-1": 31, "speed_km_per_s": 5.4, "lifetime_ps": 140, "percent_of_heat": 1.9}, {"branch": 3, "at": "q = (0, 0, 1/13)", "equivalent_wavevectors": 2, "frequency_cm-1": 30, "speed_km_per_s": 6.4, "lifetime_ps": 210, "percent_of_heat": 1.5}, {"branch": 2, "at": "q = (1/21, 0, 2/13)", "equivalent_wavevectors": 6, "frequency_cm-1": 42, "speed_km_per_s": 7.0, "lifetime_ps": 66, "percent_of_heat": 1.2}, {"branch": 3, "at": "q = (1/21, 1/21, 1/13)", "equivalent_wavevectors": 12, "frequency_cm-1": 74, "speed_km_per_s": 7.3, "lifetime_ps": 27, "percent_of_heat": 1.1}, {"branch": 3, "at": "q = (0, 1/21, 1/13)", "equivalent_wavevectors": 6, "frequency_cm-1": 47, "speed_km_per_s": 7.4, "lifetime_ps": 39, "percent_of_heat": 1.0}], "heat_capacity_weighted_anharmonic_linewidth_percent_of_frequency": 1.0, "cubic_forces_at_classical_thermal_displacements_percent_of_harmonic": 16, "four_phonon_percent_of_heat_carrying_phonons_scattering": 3, "tunnelling_percent_of_conductivity": 0}, "ground_state": {"method": "r²SCAN", "program": "dft", "energy_above_hull_meV_per_atom": 26, "magnetic_order": "antiferromagnetic"}, "notes_on_the_results": {"notes": ["The conductivity would be 4% higher without four-phonon scattering, and 9% lower in the relaxation-time approximation.", "Our own correction for the longest sound waves, which phono3py's mesh samples poorly, gives 6% of the conductivity.", "A separate calculation of its harmonic spectrum, by frozen waves, found no imaginary mode at its own wavevectors.", "The remaining notes are on the crystal's structure and ground state.", "The crystal lies 26 meV per atom above another structure of this formula, one built by analogy with a form of Lu₂C, in space group R-3m.", "Only some starts reach its moments, and DFT often gives such a metal moments that the real one lacks, so this one's may not be real."]}, "run_times": {"this_property": ["Drawing of randomly displaced supercells: 1 s on 4 vCPUs (AMD EPYC).", "r²SCAN single point, 96 runs (spin-polarised): from 28 s (18 atoms, 72 k-points) to 2.2 min (30 atoms, 32 k-points) on 16 vCPUs, summing to 92 min.", "phono3py and FourPhonon, phonon Boltzmann transport with three-phonon scattering and randomly sampled four-phonon processes, after a fit of force constants to given forces (3 atoms, 5,733 three-phonon q-points): 4.5 min on 16 vCPUs (Intel Xeon).", "Together these used 26 vCPU-hours."]}}